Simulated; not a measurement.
{"material": "amorphous Si₅₆C₄₄ at 2.342 g/cm³", "nominal_atomic_percent": {"C": 44.0, "Si": 56.0}, "how_its_cells_were_made": "Learned potentials (NEPs) cooled 6 melts of about 100 atoms (starting temperature 3300 to 3700 K) at 29 to 500 K/ps, at the stated density. Of several coolings of each, the amorphous one of lowest energy was annealed by the learned potential PET-MAD. The amorphous ones were 5 from the NEP fitted to PBEsol. VASP, in r²SCAN+rVV10 without spin, then relaxed each glass's atoms at 0 K. Springs hindered gas molecules from forming while it was hot. The density is an input. So fast a quench leaves far more dangling bonds than a real film has, and the composition may really crystallise or unmix.", "remarks": ["Some of these results are doubtful; see the notes after them."], "cell": "Number 1 of 5. One cell's values scatter about the glass's.", "atoms_in_the_cell": {"C": 44, "Si": 56}, "structure": {"method": "A learned potential's quench, last relaxed in r²SCAN+rVV10 by our DFT code.", "cubic_cell_side_angstrom": 11.421, "positions_angstrom": {"C": [[6.56, 8.48, 1.82], [2.4, 5.54, 3.42], [6.68, 5.32, 8.47], [1.03, 0.7, 9.56], [8.01, 0.53, 0.15], [1.0, 3.35, 1.75], [8.71, 0.35, 3.05], [5.29, 4.18, 10.8], [6.69, 3.09, 1.68], [8.44, 3.16, 4.34], [10.87, 5.17, 4.28], [6.13, 9.87, 6.56], [11.22, 3.63, 10.57], [11.09, 5.94, 1.32], [4.45, 7.63, 10.91], [2.55, 3.34, 9.96], [4.49, 5.48, 6.24], [2.42, 5.67, 11.3], [5.45, 7.58, 4.47], [5.02, 5.93, 1.71], [10.94, 0.6, 0.79], [8.77, 7.82, 7.69], [3.63, 3.15, 1.68], [1.18, 8.52, 0.45], [10.87, 6.95, 9.92], [9.77, 9.19, 1.93], [5.45, 10.08, 10.75], [9.66, 4.72, 8.15], [2.55, 7.41, 5.53], [4.98, 1.37, 10.79], [0.36, 8.04, 3.54], [7.87, 5.75, 5.64], [8.14, 8.9, 4.49], [9.48, 3.11, 1.54], [7.65, 8.12, 10.2], [8.13, 0.52, 5.76], [7.67, 11.19, 8.91], [8.56, 5.3, 11.02], [5.64, 4.41, 3.81], [0.05, 6.64, 6.67], [8.12, 2.86, 10.13], [10.27, 9.87, 9.95], [8.27, 5.86, 2.65], [3.24, 8.27, 2.26]], "Si": [[9.27, 11.08, 1.33], [6.94, 0.42, 4.11], [6.01, 5.72, 5.06], [9.15, 2.13, 3.05], [6.58, 5.01, 2.25], [6.61, 2.81, 3.61], [4.35, 9.04, 9.64], [10.25, 6.56, 8.08], [6.49, 0.11, 10.49], [2.61, 5.19, 9.26], [1.58, 7.59, 7.16], [8.72, 1.06, 9.82], [5.13, 2.8, 0.7], [0.63, 4.94, 2.74], [7.24, 11.09, 7.13], [5.36, 8.6, 7.6], [2.19, 2.26, 2.87], [8.69, 9.44, 9.18], [10.84, 0.15, 10.31], [11.06, 2.58, 0.79], [8.16, 8.21, 2.66], [4.82, 4.88, 8.0], [10.84, 7.02, 4.87], [6.37, 9.29, 4.84], [11.05, 9.82, 3.37], [7.13, 7.24, 8.51], [5.09, 7.67, 2.58], [8.92, 4.99, 4.22], [2.67, 5.46, 5.35], [9.54, 4.06, 9.89], [3.96, 11.14, 11.17], [2.35, 9.84, 1.36], [0.95, 2.58, 9.37], [0.42, 4.88, 5.94], [4.49, 5.79, 11.33], [0.26, 8.77, 10.2], [4.01, 4.7, 2.74], [2.36, 3.78, 0.48], [10.8, 3.33, 7.35], [1.94, 10.55, 9.61], [8.68, 7.55, 5.76], [2.75, 7.48, 0.56], [4.31, 7.38, 5.95], [9.06, 6.98, 10.58], [0.9, 0.12, 2.1], [9.34, 5.08, 1.35], [6.18, 8.54, 0.06], [8.01, 2.38, 0.58], [9.13, 10.62, 4.56], [2.18, 7.49, 3.67], [8.67, 2.42, 6.08], [0.36, 5.55, 11.0], [11.23, 7.85, 1.69], [4.36, 2.96, 9.59], [7.99, 4.63, 7.22], [7.01, 4.43, 10.13]]}}, "density": {"method": "It's an input.", "g_per_cm3": 2.34}, "pressure": {"method": "The static pressure at that density, in r²SCAN+rVV10 by our DFT code.", "known_error": "It was within 1.5 GPa of VASP's in 19 films. It depends on the quench, and isn't a prediction of a deposited film's stress.", "gpa": -8.3}, "thermal_conductivity": {"method": "Calculated by the harmonic theory of Allen and Feldman, in r²SCAN+rVV10 without spin, by our plane-wave PAW DFT code. That relaxed the cell's atoms again at its volume, to 0.003 eV/Å, and found its force constants by perturbation theory, at 500 eV and the k-point (¼, ¼, ¼). They were interpolated to 4×4×4 wavevectors, with the long-ranged forces of the Born charges. A mode's diffusivity sums its couplings to the others by the heat flux, and we gave that sum's delta function a Gaussian's standard deviation of 1.5 meV, which is four spacings of the lower half of the modes. The modes have Bose–Einstein statistics, and the structure is frozen at every temperature. Anharmonicity, the long free paths of sound waves, any electrons' heat and a film's interfaces are left out.", "known_error": "It failed its check, and can read far too low. For 17 films of silicon nitride, silicon and carbon at room temperature, it gave a median 0.7 of the measured value, and 0.4 to 1.0 for eight in ten. It told them apart no better than one constant does. Hydrogenated silicon came out at a third of the measured value, and a bulk diamond-like carbon at under a tenth. Three carbon films read 0.8 to 1.5 at room temperature, and 0.4 to 0.9 at 100 K.", "cautions": ["Some of these results are doubtful; see the notes after them."], "at_300_k_w_per_m_k": 0.944, "along_x_y_and_z_at_300_k_w_per_m_k": [1.01, 0.913, 0.904], "by_temperature_w_per_m_k": {"100 K": 0.412, "150 K": 0.629, "200 K": 0.776, "250 K": 0.876, "300 K": 0.944, "400 K": 1.03, "500 K": 1.07, "600 K": 1.1}, "notes_on_the_results": {"cautions": ["In this cell, halving or doubling the Gaussian changes the value at 100 K by 16%."]}}, "dielectric_response": {"method": "Perturbation theory in r²SCAN+rVV10 by our DFT code, on a shifted 2×2×2 mesh, with the ions' part from the harmonic modes at Γ. One soft mode can dominate that part in a cell.", "known_error": "These weren't checked against measurements, and defect levels in a quenched cell's gap can inflate them. In 16 cells the electronic constant was a median 7% above that of a method in VASP, and the static one 11%.", "electronic_dielectric_constant": 9.79, "static_dielectric_constant": 14.1, "mean_born_charges_e": {"C": -2.83, "Si": 2.22}}, "notes_on_the_results": {"remarks": ["1 of the 6 melts ended with crystallites or stacked layers, and is left out.", "The cells that count have small voids, as 4% of their volume lies over 2.5 Å from any atom."]}, "run_times": ["r²SCAN+rVV10 relaxation, perturbation theory with a field and Allen–Feldman sums in our DFT code (100 atoms): 733 s on 16 vCPUs (AMD EPYC)."]}